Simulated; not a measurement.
{"formula": "Cu2P2O7", "space_group": "C2/c", "property": "vacancy", "of": {"defect": "P vacancy", "charge": 0}, "method": {"name": "r²SCAN supercell, relaxed in a fixed cell", "program": "dft", "known_error": "In 25 pure metals the vacancy's energy was 0.3 eV from the measured one on average and up to 1.1 eV off, and five vacancies other than O's in compounds with a gap were 0.2 to 1.1 eV too low; no alloy or metallic compound was checked, and of magnetic compounds only two oxides, whose O vacancies were 0.3 and 0.9 eV too high."}, "notes": ["It is in an antiferromagnetic supercell of 132 atoms that repeats every 10.7 Å.", "In the compound the chemical potential of P is at most its element's, and wherever it is lower, the vacancy costs less by as much.", "Only the neutral defect was calculated, though in a crystal with a gap a charged one may cost less.", "The remaining notes are on the crystal's structure and ground state.", "r²SCAN can choose the wrong magnetic order, or give one to a crystal that really has none."], "caution": "Some of these results are doubtful; see the notes after them.", "structure": {"cell": {"a": 7.034, "b": 8.111, "c": 9.225, "beta": 110.72}, "sites": [["Cu", "8f", 0.0244, 0.1867, 0.4915], ["P", "8f", 0.1925, 0.4887, 0.7067], ["O", "4e", 0, 0.5599, 0.25], ["O", "8f", 0.1277, 0.0009, 0.137], ["O", "8f", 0.164, 0.3509, 0.121], ["O", "8f", 0.2229, 0.3432, 0.6134]], "relaxed_in": "r²SCAN", "starting_structure": "a measured one from the Crystallography Open Database"}, "values": {"formation_energy_with_its_atom_put_in_its_element_eV": 11.01, "the_same_with_no_atom_moved_eV": 14.99, "element_as": "black P (space group Cmce; measured enthalpies usually start from red P or else from white P, which lies higher)", "change_of_net_moment_muB": 1.0}, "ground_state": {"method": "r²SCAN", "program": "dft", "energy_above_hull_meV_per_atom": 0, "magnetic_order": "antiferromagnetic"}, "notes_on_the_results": {"notes": ["Those differ slightly, which adds to the error of any difference between the runs, and can by itself fail a check.", "Relaxing moves the nearest atoms: 4 O by between 0.94 Å inwards and 0.32 Å outwards. That counts only the distance from the site, and the whole move is up to 1.69 Å. The distances that shorten by 0.4 Å or more, to under 3.6 Å, are 1 Cu–O from 3.20 to 1.92 Å, 1 O–O from 2.52 to 1.31 Å, 1 O–O from 2.51 to 1.41 Å, 1 Cu–O from 3.18 to 2.49 Å, 1 Cu–Cu from 4.05 to 3.43 Å, 1 Cu–O from 3.18 to 2.61 Å and 19 more, which may include new bonds. Further out, 1 Cu and 1 O move by 0.8 to 1.0 Å.", "The crystal's gap in r²SCAN is 1.61 eV, and the vacancy leaves 2.0 empty states in it, about 1.2 eV above the valence band. Further empty levels lie down to about 0.2 eV under the conduction band, and its filled levels lie up to about 0.2 eV above the valence band.", "A learned potential (PET-OMat) gave DFT its first guess. It also pushed the atoms around this vacancy to look for other minima, and the lowest that it reached in that way led DFT to a higher form. Ten further starting structures for DFT had a new bond or two between the vacancy's anions, or one anion moved into the empty site. One of the second kind gave the lowest form. Also relaxed: the same site from a pushed guess, 0.17 eV higher (its largest move is O's 1.45 Å and its shortest new contact is O–O at 1.21 Å); the same site from a starting structure with an anion in the empty site, 0.32 eV higher (its largest move is O's 1.45 Å and its shortest new contact is O–O at 1.26 Å); the same site from its first guess, 0.69 eV higher (its largest move is O's 1.36 Å, its shortest new contact is O–O at 1.21 Å and its highest filled level lies about 0.4 eV above the valence band); the same site from a starting structure with an anion in the empty site, 0.95 eV higher; the same site from a starting structure with bonded anions, 1.16 eV higher; the same site from a starting structure with bonded anions, 1.43 eV higher; the same site from a starting structure with bonded anions, 1.47 eV higher; the same site from a starting structure with bonded anions, 2.20 eV higher; the same site from a starting structure with bonded anions, 2.73 eV higher; the same site from the undistorted crystal, 2.93 eV higher; the same site from a starting structure with an anion in the empty site, 3.40 eV higher.", "The remaining notes are on the crystal's structure and ground state.", "Without a U, the gap in r²SCAN of a compound with moments on an open d shell can be several times too narrow."]}, "run_times": {"this_property": ["The learned potential PET-OMat, relaxations of a supercell with a vacancy (131 atoms, 1 defect position): 6.6 min on 16 vCPUs (AMD EPYC).", "r²SCAN relaxation in a fixed cell, 14 runs (8 k-points, spin-polarised): from 4.5 min (132 atoms, 8 steps) to 11 min (131 atoms, 20 steps) on 16 vCPUs (AMD EPYC), summing to 1.7 h.", "r²SCAN single point, 7 runs (spin-polarised): from 15 s (44 atoms, 24 k-points) to 3.2 min (131 atoms, 8 k-points) on 16 vCPUs (AMD EPYC), summing to 12 min.", "r²SCAN single point (131 atoms, 8 k-points, spin-polarised): 14 min on 16 vCPUs (AMD EPYC).", "Together these used 35 vCPU-hours.", "Its runs, timed or not, include those on the perfect crystal, but not any shared ones behind its element's energy."]}}